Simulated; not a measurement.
{"formula": "Sc4MgIr5", "space_group": "P4/mmm", "property": "plasma frequency and Fermi velocity", "method": {"name": "r²SCAN", "program": "The DFT code and BoltzTraP2 26.3.1", "known_error": "In our tests on 28 metals, its plasma frequencies missed the measured ones by 13% in the median and were mostly too high, most of all in the magnets Fe and FeSn, at 1.7 and 2.6 times the measured."}, "notes": ["BoltzTraP2 interpolated the bands from 840 irreducible k-points. The sums over the Fermi surface are at 300 K, without spin–orbit coupling. The plasma frequency is Drude's, unscreened. All electrons are taken to have one mean free path λ, which isn't calculated. Correlations that make electrons heavier are left out."], "structure": {"cell": {"a": 3.192, "c": 15.869}, "sites": [["Sc", "2g", 0, 0, 0.193], ["Sc", "2g", 0, 0, 0.3977], ["Mg", "1a", 0, 0, 0], ["Ir", "1d", 0.5, 0.5, 0.5], ["Ir", "2h", 0.5, 0.5, 0.0961], ["Ir", "2h", 0.5, 0.5, 0.2975]], "relaxed_in": "r²SCAN", "starting_structure": "a calculated one from the Open Quantum Materials Database"}, "values": {"plasma_frequency_eV": 5.12, "rms_fermi_velocity_1e5_m_per_s": 8.3, "resistivity_times_mean_free_path_1e-16_ohm_m2": 16.6, "lowest_plasma_frequency_eV": 5.08, "highest_plasma_frequency_eV": 5.22, "resistivity_times_mean_free_path_along_best_axis_1e-16_ohm_m2": 15.0, "resistivity_times_mean_free_path_along_worst_axis_1e-16_ohm_m2": 17.5}, "ground_state": {"method": "r²SCAN", "program": "dft", "energy_above_hull_meV_per_atom": 4, "magnetic_order": "none"}, "notes_on_the_results": {"notes": ["The plasma frequency is 5.08 eV in the ab plane and 5.22 along c, with a root mean square of 5.12. On their own k-mesh, these sums have 0.24 states per eV and atom at the Fermi level.", "The resistivity times λ is 17.5 × 10⁻¹⁶ Ω m² in the ab plane and 15.0 along c, with a harmonic mean of 16.6."]}, "run_times": {"this_property": ["r²SCAN single point with band energies (10 atoms, 288 k-points, bands at 57 k-points): 24 s on 4 vCPUs (AMD EPYC).", "r²SCAN single point with band energies, 6 runs (10 atoms, 288 k-points): from 12 s (bands at 308 k-points) to 17 s (bands at 320 k-points) on 16 vCPUs (AMD EPYC), summing to 85 s.", "BoltzTraP2, band interpolation and Boltzmann transport, 4 runs (10 atoms, 9 bands): from 15 s (57 irreducible k-points) to 18 s (144 irreducible k-points) on 4 vCPUs (Intel Xeon), summing to 66 s.", "Together these used 29 vCPU-minutes."]}}